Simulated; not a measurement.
{"formula": "BaIn2Ga2", "space_group": "I4/mmm", "property": "electric field gradients and quadrupole couplings", "method": {"name": "r²SCAN", "program": "dft", "known_error": "In our tests on 74 crystals, 83 quadrupole couplings of various elements lay typically 10% from the measured ones, and within 25% four times in five, though small ones can be far off."}, "notes": ["The gradients are for atoms at rest. Vzz is the tensor's principal value of largest size. A coupling is the size of eQVzz/h, for the isotope's tabulated quadrupole moment Q (Stone, IAEA, INDC(NDS)-0833, 2021).", "Spin–orbit coupling is left out, which can move the gradients at and beside In. In our tests it moved some heavy elements' by next to nothing, and Bi's in Bi₂Se₃ by over half."], "caution": "Some of these results are doubtful; see the notes after them.", "structure": {"cell": {"a": 4.785, "c": 11.318}, "sites": [["Ba", "2a", 0, 0, 0], ["In", "4d", 0, 0.5, 0.25], ["Ga", "4e", 0, 0, 0.3875]], "relaxed_in": "r²SCAN", "starting_structure": "a calculated one from the Alexandria database"}, "values": {"sites": {"Ba": {"Vzz_1e21_V_per_m2": 4.23, "asymmetry": 0.0, "isotope": "137Ba", "quadrupole_coupling_size_MHz": 24.1, "highest_NQR_line_MHz": 12.1}, "In": {"Vzz_1e21_V_per_m2": -9.97, "asymmetry": 0.0, "isotope": "115In", "quadrupole_coupling_size_MHz": 186, "highest_NQR_line_MHz": 31.0}, "Ga": {"Vzz_1e21_V_per_m2": -1.28, "asymmetry": 0.0, "Vzz_axis": "along c (towards a neighbouring Ga)", "isotope": "69Ga", "quadrupole_coupling_size_MHz": 5.29, "highest_NQR_line_MHz": 2.64}}}, "ground_state": {"method": "r²SCAN", "program": "dft", "energy_above_hull_meV_per_atom": 1, "magnetic_order": "none"}, "notes_on_the_results": {"notes": ["By Löwdin's projections, Ga's p orbital along the axis of Vzz holds 0.74 electrons, and the two across it 0.74 each on average. These counts move charge from anions to cations, so they compare only between sites with like neighbours, and to about 0.03 electron. In our tests an imbalance of under 0.2 electron followed the gradient poorly.", "At Ba and In, a coarser mesh of k-points may change the gradient by up to a quarter, or by 0.04 × 10²¹ V/m² where it is small."]}, "run_times": {"this_property": ["r²SCAN single point with electric field gradients, 2 runs (5 atoms): 17 s (1,600 k-points) and 25 s (3,200 k-points) on 4 vCPUs (AMD EPYC).", "r²SCAN single point (5 atoms, 864 k-points): 13 s on 4 vCPUs (AMD EPYC).", "Together these used 3.7 vCPU-minutes."]}}